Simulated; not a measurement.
{"formula": "Tl2W3MoO12", "space_group": "C2/m", "property": "effective masses", "method": {"name": "r²SCAN+U without spin–orbit coupling or phonons, as the bare bands' conductivity masses, averaged over each edge's carriers at 300 K", "program": "The DFT code and BoltzTraP2 26.3.1", "known_error": "We have no test on magnets, whose masses depend strongly on the functional and the U."}, "notes": ["A carrier's mass is the harmonic mean over directions.", "The distance to the next band is the least at one k-point, among the states within 0.1 eV of the edge.", "A density-of-states mass is that of one band with both spins which would hold as many carriers.", "Spin–orbit coupling on its heavy atoms can change the masses markedly.", "The moments are held in their order, which a real crystal may have lost at 300 K. Another order, even of nearly the same energy, can halve or double a heavy mass.", "These masses can depend strongly on the U, and with the same U two codes differed by a quarter in one of our tests. Real carriers in such a crystal may hop as small polarons, which are left out.", "Coordinates of k are in the reciprocal axes of the conventional cell.", "The remaining notes are on the crystal's structure and ground state.", "The gap in r²SCAN+U may be too narrow, but a U on Mo or W can also open a gap in a crystal that is really a metal.", "r²SCAN+U can choose the wrong magnetic order, or give one to a crystal that really has none.", "With a U, an order of the d orbitals can distort a crystal far more than it really does."], "caution": "The crystal's structure or ground state is in some doubt; see the notes after the results.", "structure": {"cell": {"a": 12.65, "b": 7.276, "c": 7.35, "beta": 125.44}, "sites": [["Tl", "4i", 0.3346, 0, 0.1267], ["W", "2a", 0, 0, 0], ["W", "4f", 0.25, 0.25, 0.5], ["Mo", "2c", 0, 0, 0.5], ["O", "4i", 0.0687, 0, 0.8325], ["O", "4i", 0.3085, 0, 0.5573], ["O", "8j", 0.1255, 0.1837, 0.1934], ["O", "8j", 0.1302, 0.1914, 0.5654]], "relaxed_in": "r²SCAN+U (U = 3 eV on W and 2.7 eV on Mo)", "starting_structure": "a calculated one from the Alexandria database"}, "values": {"electron_mass_mₑ": 0.98, "electron_masses_by_direction_mₑ": {"along a": 0.69, "along b": 0.91, "normal to the ab plane": 2.0}, "electron_density_of_states_mass_mₑ": 0.6, "effective_density_of_conduction_states_at_300_K_per_cm3": 1.2e+19, "conduction_bottom_at": "Γ", "distance_to_the_next_conduction_band_of_its_spin_eV": 0.31, "distance_to_the_conduction_bottom_of_the_other_spin_eV": 0.31, "hole_mass_mₑ": 1.5, "hole_masses_by_direction_mₑ": {"at 10° from [10−1]": 0.95, "at 25° from [101]": 2.0, "along b": 2.2}, "hole_density_of_states_mass_mₑ": 1.0, "effective_density_of_valence_states_at_300_K_per_cm3": 2.6e+19, "valence_top_at": "zone-boundary point k = (1, 0, −0.5)", "distance_to_the_next_valence_band_of_its_spin_eV": 0.16, "distance_to_the_valence_top_of_the_other_spin_eV": 1.98}, "ground_state": {"method": "r²SCAN+U", "program": "dft", "energy_above_hull_meV_per_atom": 29, "magnetic_order": "ferromagnetic", "kind_of_order_is_decided_in_this_method": false}, "notes_on_the_results": {"notes": ["The remaining notes are on the crystal's structure and ground state.", "The crystal's relaxation began in space group R-3m with 18 atoms in the primitive cell, and didn't keep that symmetry.", "The magnetic order is undecided, since the lowest states are too close to rank with confidence."]}, "run_times": {"this_property": ["r²SCAN+U single point with band energies, 5 runs (18 atoms, 5×5×5 k-mesh, spin-polarised): from 21 s (bands at 57 k-points) to 70 s (bands at 320 k-points) on 16 vCPUs, summing to 3.5 min.", "BoltzTraP2, band interpolation and Boltzmann transport (18 atoms, 8 bands, 571 irreducible k-points): 5 s on 4 vCPUs (AMD EPYC).", "Together these used 57 vCPU-minutes."]}}